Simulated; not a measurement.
{"molecule": "CHCl=CHCl", "what": "The cross section and rate for the ionisation of (Z)-1,2-dichloroethylene by electrons, with its polarisability, in the gas", "formula": "C2H2Cl2", "smiles": "Cl\\C=C/Cl", "about": "Each species is calculated as one molecule in vacuum, in its lowest form found. Molecules are chosen to fill series, and some have never been made.", "series": ["The ions of chloroethylenes, in the gas"], "method": {"structure": "The lowest form found of the neutral, a singlet, from starts that the learned potential OrbMol-v2 proposed. It was relaxed in ωB97X-D3(BJ), in PySCF.", "cross_section": "The binary-encounter-Bethe (BEB) model of Kim and Rudd (Phys. Rev. A 50, 3954), a formula with no fitted constant, on the binding and kinetic energies of Hartree–Fock orbitals from PySCF 2.15.1. Those are in def2-TZVP. The level with the largest share (97%) of the orbital that ωB97X-D3(BJ)'s ion lacks is moved to ωB97M-V's vertical ionisation energy, as is any that lies above that, and the others keep Hartree–Fock's energies, which are often too deep. The rates depend strongly on those levels, so they're rougher than the peak. It's the total over all the ions that a collision gives, but leaves out excitation followed by autoionisation. Orbitals of like energies are listed together. Atoms beyond Ne have that basis uncontracted, and SBKJC core potentials, after Huo and Kim (Chem. Phys. Lett. 319, 576). Ionisation from those cores is left out.", "on_G₀W₀'s_levels": "The same sum, on ωB97X-D3(BJ)'s orbitals in that basis, with their binding energies from PySCF's G₀W₀ (density-fitted, by analytic continuation), and with no level moved. Each estimates a band of the photoelectron spectrum, without spin–orbit coupling, though beyond about 20 eV a real band often breaks up into satellites. Levels that DFT puts deeper than 40 eV only keep DFT's energies, and are marked so. A level's make-up is Löwdin's, in the free atoms' orbitals.", "dipole_and_polarisability": "ωB97M-V without its VV10 term, in PySCF, with all electrons in x2c-TZVPPall and diffuse functions. The polarisability is the electronic part alone, from the dipole in small static fields."}, "checks_against_measurements": ["On 13 measured peak cross sections of main-group molecules (etchants, CO2 and halides of Si, Ga, Ge and Sn), BEB on Hartree–Fock's levels is off by a mean of 1.54 Å² (20.6%), and it misses the limits that were set beforehand (20% in values, 50% in their differences, and 85% of those with the right sign). Its mean signed error is -9.8%, and its largest is 3.71 Å². Its differences between related molecules are 38% off, and 10 of the 11 that are clearly not zero have the right sign. On those 13, BEB on G₀W₀'s levels is off by 22.7%, and misses the limits too. On 7 more (alcohols, oxides of nitrogen and C2H2), which are too few to judge, the two are off by 12.5% and 20.6%, or 16.1% and 19.5% with a rough value for SiMe4.", "The rates, and the cross sections away from the peak, aren't checked.", "On 240 measured photoelectron bands up to 20 eV, of 50 small closed-shell molecules with no metal (matched in order), G₀W₀ is off by a mean of 0.24 eV (1.6%) and at most 1.0 eV, which passes the limit of 3% that was set beforehand. On 58 measured first bands of closed shells, many with heavy atoms, G₀W₀ is off by a mean of 0.15 eV (1.3%) and at most 0.5 eV, which passes the limit of 3% that was set beforehand. Radicals' aren't checked.", "On 16 measured polarisabilities (of hydrides, halides, three metallocenes and OsO4), ωB97M-V is off by a mean of 0.31 Å³ (3.6%), which passes the limit of 6% that was set beforehand, as do its trends. Its mean signed error is -2.2%, and its largest is 0.93 Å³. Its differences between related molecules are 11% off, and 23 of the 23 that are clearly not zero have the right sign."], "vertical_ionisation_energy_eV": {"ωB97M-V": 9.66, "PBE0-D3(BJ)": 9.58, "r²SCAN-D4": 9.47, "B2GP-PLYP-D3(BJ)": 9.7, "CCSD(T)": 9.88}, "Hartree–Fock_orbitals_[binding_eV,kinetic_eV,electrons]": [[10.0, 29.7, 2, "moved to the ionisation energy"], [12.4, 26.1, 2], [12.8, 26.0, 2], [13.3, 23.6, 2], [14.9, 22.8, 2], [15.1, 29.1, 2], [16.9, 30.1, 2], [19.1, 28.1, 2], [21.3, 32.2, 2], [27.2, 33.5, 2], [30.9, 18.0, 2], [32.6, 25.0, 2], [307.8, 436.0, 4]], "BEB_cross_section_Å²": {"10 eV": 0.0497, "12 eV": 0.359, "15 eV": 1.33, "20 eV": 3.63, "30 eV": 6.97, "50 eV": 9.77, "70 eV": 10.3, "100 eV": 10.0, "200 eV": 7.85, "500 eV": 4.55, "1000 eV": 2.74}, "its_peak": {"eV": 73, "Å²": 10.3}, "BEB_rate_coefficient_for_Maxwellian_electrons_m³_per_s": {"kT = 2 eV": {"value": 2.3e-16, "with_the_methods'_highest_and_lowest_ionisation_energies": [2.1e-16, 2.5e-16]}, "kT = 3 eV": {"value": 1.9e-15, "with_the_methods'_highest_and_lowest_ionisation_energies": [1.8e-15, 2e-15]}, "kT = 5 eV": {"value": 1.3e-14, "with_the_methods'_highest_and_lowest_ionisation_energies": [1.3e-14, 1.3e-14]}, "kT = 10 eV": {"value": 7e-14, "with_the_methods'_highest_and_lowest_ionisation_energies": [6.9e-14, 7.1e-14]}}, "on_G₀W₀'s_levels": {"G₀W₀_levels_[binding_eV,kinetic_eV,electrons,make-up]": [[9.9, 30.6, 2, "52% Cl 3p, 46% C 2p"], [11.8, 26.4, 2, "95% Cl 3p"], [12.1, 26.6, 2, "88% Cl 3p"], [12.6, 23.8, 2, "92% Cl 3p"], [14.0, 23.8, 2, "50% C 2p, 48% Cl 3p"], [14.3, 29.4, 2, "49% Cl 3p, 31% C 2p"], [15.9, 31.1, 2, "52% Cl 3p, 35% C 2p"], [17.5, 27.8, 2, "61% C 2p, 21% H 1s"], [19.3, 32.8, 2, "23% C 2s, 20% C 2p"], [23.6, 34.8, 2, "32% Cl 3s, 30% C 2s"], [26.2, 18.5, 2, "70% Cl 3s"], [27.9, 24.6, 2, "47% Cl 3s, 36% C 2s"], [281.6, 435.5, 4, "99% C 1s", "DFT's"]], "BEB_cross_section_Å²": {"10 eV": 0.0194, "12 eV": 0.33, "15 eV": 1.61, "20 eV": 4.19, "30 eV": 7.89, "50 eV": 10.9, "70 eV": 11.4, "100 eV": 11.0, "200 eV": 8.52, "500 eV": 4.91, "1000 eV": 2.95}, "its_peak": {"eV": 70, "Å²": 11.4}, "BEB_rate_coefficient_for_Maxwellian_electrons_m³_per_s": {"kT = 2 eV": 2.5e-16, "kT = 3 eV": 2.2e-15, "kT = 5 eV": 1.5e-14, "kT = 10 eV": 7.9e-14}, "agreement": "Its first level, at 9.86 eV, is 2% above ωB97M-V's vertical ionisation energy. Its peak is 10% above that on Hartree–Fock's levels, and its rate at kT = 3 eV is 13% above theirs."}, "in_ωB97M-V": {"dipole_moment_D": 1.84, "mean_polarisability_Å³": 8.13}, "atoms_in_ωB97X-D3(BJ)_Å": "Cl 0.000 0.000 0.000; C -1.357 -0.464 -0.935; C -2.553 0.094 -0.845; Cl -2.948 1.372 0.224; H -1.175 -1.272 -1.631; H -3.370 -0.247 -1.467", "run_times": ["ωB97X-D3(BJ) relaxations of a neutral species, with its vibrations, and its single points in four functionals and with spin–orbit coupling, and its ions at that structure, its Hartree–Fock orbitals and its dipole in small fields, in PySCF (6 atoms): 155 s on 4 vCPUs (AMD EPYC).", "ωB97X-D3(BJ) single points of a neutral and its cation, with the neutral's Hartree–Fock orbitals and G0W0 levels, in PySCF (6 atoms): 22 s on 4 vCPUs (AMD EPYC)."]}